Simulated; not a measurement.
{"material": "amorphous Si₅₀Ge₂₀Se₃₀", "nominal_atomic_percent": {"Ge": 20.0, "Se": 30.0, "Si": 50.0}, "how_its_cells_were_made": "A learned potential (a NEP) cooled 6 melts of about 100 atoms (starting temperature 1200 K) at 0.7 K/ps, under 0.3 GPa, and another, PET-MAD, annealed them. VASP, in r²SCAN+rVV10 without spin, then relaxed each glass's atoms and volume at 0 K. The melts were cooled under a load, which was chosen to bring six trial glasses near their measured densities. So fast a quench leaves more disorder than a real glass has, and the composition may really crystallise or unmix.", "cells": 6, "density": {"method": "The volume that VASP's r²SCAN+rVV10 gave after the learned potential's quench.", "known_error": "It was about 4% under the measured density in 32 chalcogenide glasses and films.", "g_per_cm3": 3.65}, "thermal_conductivity": {"method": "Calculated by the harmonic theory of Allen and Feldman, in r²SCAN+rVV10 without spin, by our plane-wave PAW DFT code. That relaxed each cell's atoms again at its volume, to 0.003 eV/Å, and found its force constants by perturbation theory, at 300 eV and Γ. They were interpolated to 4×4×4 wavevectors, with the long-ranged forces of the Born charges. Those forces are left out in cells 1, 2 and 3, where the filled and empty levels at that k-point, which may be a defect's, lie within 0.5 eV, and the levels there are smeared by 0.05 eV. A mode's diffusivity sums its couplings to the others by the heat flux, and we gave that sum's delta function a Gaussian's standard deviation of 0.66 to 0.71 meV, which is four spacings of the lower half of the modes. The modes have Bose–Einstein statistics, and the structure is frozen at every temperature. Anharmonicity, the long free paths of sound waves, any electrons' heat and a film's interfaces are left out.", "known_error": "It usually reads low, and it failed its check on changes. For about 35 chalcogenide glasses and films at room temperature, it gave a median of about 0.75 of the measured value, and 0.6 to 1.15 for eight in ten. Most bulk selenides read about 0.7, as did Ge₂Sb₂Te₅, the best-measured film, while one laboratory's films and two Te-rich glasses mostly read high. It followed the changes among bulk Ge–Ga–Se glasses, but among like tellurides it did worse than assuming none. Other temperatures are unchecked, and many such glasses soften or crystallise below 600 K.", "numerical_tests": "In tests on about ten chalcogenide cells, another k-point moved the value at 300 K by up to 4%, and the recommended 500 eV by about 1% at most. Leaving out the Born charges' forces lowered it by 2 to 6%. VASP's force constants, with our own sum, gave 7% more in one cell. Twice the atoms moved GeSe₂'s by −1 ± 3%.", "cautions": ["Some of these results are doubtful; see the notes after them."], "at_300_k_w_per_m_k": 0.275, "its_standard_error_over_the_cells": 0.004, "by_cell_at_300_k_w_per_m_k": {"1": 0.279, "2": 0.264, "3": 0.278, "4": 0.291, "5": 0.264, "6": 0.276}, "thermal_diffusivity_at_300_k_mm2_per_s": 0.182, "by_temperature_w_per_m_k": {"100 K": 0.214, "150 K": 0.245, "200 K": 0.261, "250 K": 0.27, "300 K": 0.275, "400 K": 0.281, "500 K": 0.284, "600 K": 0.286}, "notes_on_the_results": {"cautions": ["In cell 2, some interpolated modes away from Γ are imaginary, and are left out."]}}, "minimum_thermal_conductivity": {"method": "Cahill and Pohl's formula, for comparison, with the speeds of sound from Voigt's averages of VASP's r²SCAN+rVV10 elastic constants. For those a learned potential proposed how the ions follow a strain.", "known_error": "It reads high. For about 35 chalcogenides, the value at 300 K was a median 1.3 times the measured one, and 1.1 to 2.1 for eight in ten. Such cells' Young's moduli average about 14% under the measured ones, so the speeds are probably a little low.", "longitudinal_and_transverse_speeds_km_per_s": [4.51, 2.61], "at_300_k_w_per_m_k": 0.61, "at_high_temperature_w_per_m_k": 0.65}, "thermodynamics": {"method": "Our harmonic sums over the same r²SCAN+rVV10 modes of our DFT code, at constant volume.", "known_error": "They weren't checked against measurements. They leave out anharmonicity, expansion, the glass transition and the configurational entropy.", "heat_capacity_j_per_g_k": {"100 K": 0.234, "150 K": 0.311, "200 K": 0.362, "250 K": 0.395, "300 K": 0.416, "400 K": 0.44, "500 K": 0.453, "600 K": 0.46}, "vibrational_entropy_at_300_k_j_per_k_and_mole_of_atoms": 29.1, "zero_point_energy_mev_per_atom": 44.6}, "vibrations": {"method": "Our sums over the same harmonic r²SCAN+rVV10 modes and Allen–Feldman diffusivities of our DFT code, with the cells pooled. A participation ratio is 1 where all atoms share a mode's energy equally.", "known_error": "They weren't checked against measurements. In four cells of various glasses, VASP's wavenumbers agreed within about 5 cm⁻¹ (root mean square). So small a cell describes the lowest band poorly, and overstates a localised mode's participation ratio.", "columns": ["per cent of the modes", "their mean diffusivity in mm²/s", "per cent of the conductivity at 300 K", "their mean participation ratio at Γ", "per cent of the infrared intensity at Γ, by the Born charges of cells 4, 5 and 6"], "by_wavenumber_per_cm": {"0 to 50": [4.5, 0.593, 16.8, 0.16, 0.8], "50 to 100": [17.6, 0.301, 33.1, 0.31, 4.6], "100 to 150": [17.3, 0.222, 23.6, 0.4, 6.0], "150 to 200": [9.5, 0.175, 9.9, 0.36, 6.2], "200 to 250": [7.8, 0.137, 6.1, 0.25, 8.3], "250 to 300": [6.5, 0.083, 2.9, 0.21, 5.7], "300 to 350": [6.4, 0.049, 1.6, 0.15, 14.2], "350 to 400": [9.9, 0.052, 2.5, 0.16, 24.2], "400 to 450": [10.1, 0.049, 2.2, 0.16, 20.0], "450 to 500": [7.2, 0.03, 0.9, 0.11, 7.2], "500 to 550": [3.0, 0.01, 0.1, 0.06, 2.6], "550 to 600": [0.2, 0.0, 0.0, 0.03, 0.2]}}, "dielectric_response": {"method": "Perturbation theory in r²SCAN+rVV10 by our DFT code, on one shifted k-point, with the ions' part from the harmonic modes at Γ. One soft mode can dominate that part in a cell, so these are medians over cells 4, 5 and 6.", "known_error": "These weren't checked against measurements, and defect levels in a quenched cell's gap can inflate them. In 99 chalcogenide cells the electronic constant was a median 6% above that of a method in VASP, and the static one 9%. In cells 4, 5 and 6, the program warned that the k-points may be too few for this response.", "electronic_dielectric_constant": 11.8, "static_dielectric_constant": 13.8, "mean_born_charges_e": {"Ge": 0.59, "Se": -1.6, "Si": 0.71}}, "run_times": ["r²SCAN+rVV10 relaxation, perturbation theory and Allen–Feldman sums in our DFT code, 3 runs (100 atoms): 493 to 563 s each on 16 vCPUs (AMD EPYC).", "r²SCAN+rVV10 relaxation, perturbation theory with a field and Allen–Feldman sums in our DFT code, 3 runs (100 atoms): 561 to 605 s each on 16 vCPUs (AMD EPYC)."]}